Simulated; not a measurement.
{"formula": "ZrTiB4", "space_group": "Immm", "property": "optical response and colour of a metal", "method": {"name": "r²SCAN", "program": "dft", "known_error": "In our tests on 21 metals, its reflectance near 633 nm missed the measured one by 4 percentage points in the median, but by 19 to 28 in copper, TiN and AuAl₂, and in an earlier test by 38 in VN."}, "notes": ["The spectrum is that of independent particles, without local fields or spin–orbit coupling. The free electrons' damping isn't calculated, but taken as 0.1 eV. The transitions between bands are smeared by 0.1 eV, and their lifetimes, which would smooth peaks and dips, are left out.", "A reflectance is a flat surface's at normal incidence, and the colour is that of its mirror reflection in daylight. They and ε are means over polarisations. The film is free-standing and has that mean ε, and the sunlight is AM1.5G. The sphere is far smaller than the wavelength, and a value for a range is a mean over photon energy.", "The lowest plasmon is taken as the first energy at which ε₁ rises through zero with an ε₂ under 2, or under 5 if that zero is sharp. The strongest peak of energy loss can lie far higher. Over 8 eV ε₁ often grazes zero, so the plasmon can be many eV wide, and another zero could have counted. Its energy hasn't been tested against measurement."], "caution": "The crystal's structure or ground state is in some doubt; see the notes after the results.", "values": {"unscreened_plasma_energy_of_free_electrons_eV": 4.05, "least_unscreened_plasma_energy_over_polarisations_eV": 3.93, "polarisation_of_plasmon_and_onset": "none, as they are those of the mean ε", "lowest_plasmon_eV": 21.64, "interband_onset_eV": null, "reflectance_percent": {"450 nm": 48, "550 nm": 54, "633 nm": 55, "650 nm": 55}, "permittivity_at_633_nm": {"ε1": 1.2, "ε2": 23}, "interband_ε2": {"0.5 eV": 30, "0.75 eV": 35, "1 eV": 36, "1.25 eV": 33, "1.5 eV": 28, "2 eV": 22, "3 eV": 13, "5 eV": 10}, "colour_CIELAB": {"L*": 78, "a*": -1, "b*": 5, "C*": 6}, "sunlight_absorbed_by_an_opaque_piece_percent": 44, "daylight_through_a_10_nm_film_percent": 22, "width_of_hyperbolic_range_eV": 0.0, "absorption_of_a_small_sphere_in_water_um2_per_um3": {"400 to 700 nm": 15, "700 to 1350 nm": 4.5}, "mean_interband_ε2_from_800_to_2500_nm": 33}, "structure": {"cell": {"a": 3.102, "b": 5.367, "c": 6.826}, "sites": [["Zr", "2a", 0, 0, 0], ["Ti", "2c", 0.5, 0.5, 0], ["B", "8l", 0, 0.3336, 0.2476]], "relaxed_in": "r²SCAN", "starting_structure": "a calculated one from the Alexandria database"}, "ground_state": {"method": "r²SCAN", "program": "dft", "energy_above_hull_meV_per_atom": 49, "magnetic_order": "none"}, "notes_on_the_results": {"notes": ["The free electrons' plasma energy is 4.05 eV (4.1 along a, 4.1 along b and 3.9 along c). The mean ε₁ first rises through zero at 0.63 eV, but with an ε₂ of 40 that is too damped to count as a plasmon. The lowest zero that is sharp, or has little loss, is the plasmon at 21.64 eV.", "Up to 8 eV, the mean ε₂ of the transitions between bands has a local peak of 35 at 1.0 eV. It is already over 1 at 0.3 eV, the lowest energy that is looked at, so no onset is given. A clear window, in which it stays under 1 just above the plasmon, is looked for only where the plasmon lies under 5 eV.", "The absorption of a small sphere of it in water has no strong, clear peak between 0.5 and 5 eV, but rises to 43 μm² per μm³ by 5 eV. The sphere's plasmon needs ε₁ near −3.5 and a small ε₂.", "From 5.20 eV to 8 eV, the highest that is looked at, ε₁ is negative for one polarisation and positive for another, and that is the widest of several such stretches. But to count as hyperbolic it has to be larger in size than ε₂ in both, and no such range is 0.05 eV wide. Within that stretch it comes nearest at 7.56 eV, where ε is 1.6 + 6.4i along a, 0.54 + 7.6i along b and −1.6 + 6.8i along c.", "The remaining notes are on the crystal's structure and ground state.", "Another structure of this formula, one from the Materials Project in space group P6/mmm, lies 31 meV per atom below the crystal."]}, "run_times": {"this_property": ["r²SCAN single point with independent-particle optics (6 atoms, 1,152 k-points, 50 bands, k·p interpolation between the k-points): 55 s on 4 vCPUs (Intel Xeon)."]}}